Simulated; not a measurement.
{"property": "capture of carriers at a defect's level", "host": "monoclinic ZrO₂", "formula": "ZrO2", "space_group": "P2_1/c", "defect": "an interstitial N", "symbol": "N_i", "level": "(0/-1)", "series": ["Capture at the levels of N_i in monoclinic ZrO₂", "Capture at the (0/-1) level of N_i in monoclinic ZrO₂, alone and with a neighbouring defect", "Capture at the (0/-1) level of interstitials in monoclinic ZrO₂", "Capture at the (0/-1) level of interstitial N, in several hosts"], "method": "Every value is calculated by DFT, and not measured, in our plane-wave PAW DFT code. Each is under its method's name: the screened hybrid HSE06; DD-r²SCAN, which is r²SCAN with a share of 1/ε∞ = 0.206 of unscreened exact exchange; the middle-range hybrid HISS; or plain r²SCAN, whose gap is too narrow. The cell has 144 sites, on r²SCAN's lattice, with one mean-value k-point and smooth cutoffs centred on 510 eV (HSE06 and HISS) and 540 eV (DD-r²SCAN and r²SCAN). Each charge's start came from a search of many sites, shapes and spins in r²SCAN and HSE06. HSE06 relaxed those starts. To find two states that a downhill path joins, one charge's structure is then given the other charge and relaxed. Each method relaxed both states at those spins, and followed each along the line through the minima, with closed shells kept unpolarised. Lower electronic states were searched for at both minima's structures, and not at the other points. The points take a looser SCF tolerance than the default, which moved a test's energy by under 0.2 meV. Where the carrier leaves its orbital on the defect, the difference of the two curves is extended as a straight line. Levels have Kumagai and Oba's correction (Phys. Rev. B 89, 195205), and count from that method's own band edges. The ions beyond the cell are added, as a second vibration that a point charge displaces, to the relaxation energies, Huang–Rhys factors, light, barriers and cross-sections. Cross-sections follow Alkauskas, Yan and Van de Walle (Phys. Rev. B 90, 075202), on each method's anharmonic curves. All take HSE06's electron–phonon coupling with the bands within 26 meV of the edge, uncorrected for the cell's charge, and a point charge's Sommerfeld factor at HSE06's harmonic mean mass. That analysis is by our own code. There is no spin–orbit coupling, dispersion term, vibrational entropy or narrowing of the gap by vibrations.", "lab_check": {"result": "This kind missed most of the marks that were set before it was compared with measurements. Only its levels passed. The figures are HSE06's, mostly for Si, Ge and GaN, and no gate oxide or silicon nitride was checked.", "levels": "Passed in HSE06 and DD-r²SCAN, and missed in the other two. 55 of 57 were found, and missed by 0.13 eV on average (10% of the gap), and by up to 0.67. DD-r²SCAN's missed by 0.13, HISS's by 0.18 and r²SCAN's by 0.28. Differences within a host missed by 0.14 eV, which is 90% of their mean size, though those over 0.2 eV had the right sign in 93% of pairs. The only three in oxides (Ga₂O₃ and ZnO) were all about 0.4 eV too shallow (34 to 71% of their depth). HSE06's gaps of GaN and AlN are 8% too narrow, and the other hybrids' 5 to 16% too wide. Oxides' gaps may be further off.", "relaxation_energies": "Missed. 20 were too large by 0.17 eV on average (53% of the measured mean), as an offset and not a factor, and the other hybrids' were larger still. In GaN about 0.07 eV of that comes from how the measured ones are defined. Changes within a host were good to 28%, and those over 0.1 eV had the right sign in 96% of pairs. Ten phonon energies were 37% too low, largely as they leave out the ions beyond the cell.", "light": "Missed. All 16 energies were too low, by 0.45 eV on average (17%; DD-r²SCAN's missed by 12% and HISS's by 11%) and by up to 1.3 in ZnO, though changes over 0.2 eV within a host all had the right sign. Ten widths in GaN were within 11% on average, but their order was unreliable.", "cross_sections": "Missed badly. 30 of 44 got a value. The 16 that release under three times their relaxation energy were off by a median factor of 10, and by up to 10⁵. The other 14 were off by a median factor of about 6,000, and by up to 10¹⁰ or more, nearly all too low, as were all 7 at attractive centres.", "barriers": "Missed. The cross-sections' own had a value for only 11, which missed by 0.02 eV on average, or as much as their size. Of the 16 classical barriers on the curves, 8 were under 0.1 eV, and the rest were 0.12 to 2.3 eV. So a high barrier or a small cross-section here doesn't show that the real capture is slow."}, "known_error": "A random sample, of 69 levels of 25 defects, was repeated in HSE06 in a cell about twice as large, at one k-point. In gaps over 2 eV the levels moved by 0.3% of the gap on average, the relaxation energies by 1.5% of their mean and the barriers by 5% of theirs. In narrower gaps those were 1.3%, 7% and 27%, the last mostly in a few cases. Cross-sections typically moved under twofold, but at worst by over 10⁵ (in Ge). By the later, fuller set of those repeats, about one in nine distances between the minima, and one in seven Huang–Rhys factors, moved by 10% or more. Searching 26 crossings in all coordinates changed their barriers by about 20% of their mean, and lowered 5 by over 0.1 eV. In a small cell, VASP's HSE06 repeated 172 sums of the two relaxation energies to 0.3% of their mean in the wider gaps, and to 0.5% in the narrower. In one more it ended in another electronic state, and was 55% higher. A barrier that rests on an extended curve is rough. Searching 47 defects again, with three times the random moves, found a state that was over 0.1 eV lower at 5 of their 154 stable charges (3%), all in oxides.", "definitions": "Q is the mass-weighted distance along the straight line from the higher charge's minimum (x = 0) to the lower's (x = 1). A charge's relaxation energy is its energy at the other's structure above its own minimum. Its phonon energy is from the cell's curvature along Q about that minimum, and its Huang–Rhys factor counts the phonons in its relaxation. A barrier on the curves is the least classical energy at which the two states meet, with the carrier at its band's edge. Tunnelling or a crossing off the line can make a real activation energy far lower, and a repulsive centre's field adds to it. Marcus's is (released − λ)²/4λ, for the mean relaxation energy λ, where the two are within twofold. A capture is inverted if it releases more than the final charge's relaxation energy. Light's energies are vertical ones, between the level and that band's edge. They're given where they lie in the gap and both charges keep the carrier on the defect, and don't show that it glows. A width is at half height, for a Gaussian. It takes one vibration along the line for all those in the cell, and so is narrower than they would give wherever soft and stiff ones both take part. A cross-section is for direct capture by many phonons alone, into one final structure, and is the coefficient over √(3kT/m), with the density-of-states mass. It leaves out capture through excited or hydrogen-like states, other vibrations, Auger capture and light, so a real one can be far larger. The carrier is taken to be in its band, though many oxides trap holes by themselves. A host's atom between the sites, with an empty site beside it, has sometimes just swung aside by about 1 Å, with its bonds whole. A small v is a vacancy.", "notes_with_values_in_HSE06_unless_they_name_another_method": ["In this host HSE06 traps a hole with no defect, about 0.18 eV from its band's edge. So a defect binds one only by as much as its level is deeper than that.", "Some of these results are doubtful; see the notes after them."], "band_gap_eV": {"HSE06": 5.29, "DD-r²SCAN": 6.01, "HISS": 6.14, "r²SCAN": 4.15}, "level_above_valence_band_eV": {"HSE06": 2.49, "DD-r²SCAN": 2.9, "HISS": 3.08, "r²SCAN": 1.78}, "distance_between_the_minima_u½Å": {"HSE06": 3.18, "DD-r²SCAN": 3.12, "HISS": 3.1, "r²SCAN": 3.19}, "longest_move_of_an_atom_Å": {"HSE06": 0.36, "DD-r²SCAN": 0.34, "HISS": 0.33, "r²SCAN": 0.36}, "part_of_each_relaxation_energy_from_ions_beyond_the_cell_eV": 0.27, "states": [{"charge": 0, "net_spin_μB": 1, "structure_in_HSE06": "One N lies 0.53 Å from a 3-fold site of O, with 1 O at 1.34 Å and 3 Zr at 2.18 to 2.39 Å.", "relaxation_energy_eV": {"HSE06": 1.51, "DD-r²SCAN": 1.55, "HISS": 1.66, "r²SCAN": 1.31}, "phonon_energy_meV": {"HSE06": 31, "DD-r²SCAN": 32, "HISS": 33, "r²SCAN": 29}, "Huang_Rhys_factor": {"HSE06": 43.0, "DD-r²SCAN": 43.0, "HISS": 45.0, "r²SCAN": 39.0}}, {"charge": -1, "net_spin_μB": 0, "structure_in_HSE06": "One N lies 0.64 Å from a 3-fold site of O, with 1 O at 1.46 Å and 3 Zr at 2.10 to 2.16 Å.", "relaxation_energy_eV": {"HSE06": 1.53, "DD-r²SCAN": 1.57, "HISS": 1.65, "r²SCAN": 1.39}, "phonon_energy_meV": {"HSE06": 39, "DD-r²SCAN": 39, "HISS": 40, "r²SCAN": 37}, "Huang_Rhys_factor": {"HSE06": 36.0, "DD-r²SCAN": 36.0, "HISS": 37.0, "r²SCAN": 34.0}}], "electron_capture": {"reaction": "N_i(0) + e⁻ → N_i(-1)", "centre": "neutral", "energy_released_eV": {"HSE06": 2.8, "DD-r²SCAN": 3.12, "HISS": 3.05, "r²SCAN": 2.38}, "Marcus's_barrier_eV": {"HSE06": 0.27, "DD-r²SCAN": 0.38, "HISS": 0.3, "r²SCAN": 0.19}, "emitted_light_eV": {"HSE06": 1.27, "DD-r²SCAN": 1.54, "HISS": 1.4, "r²SCAN": 0.98}, "its_width_at_0_K_eV": {"HSE06": 0.55, "DD-r²SCAN": 0.57, "HISS": 0.59, "r²SCAN": 0.52}, "absorbed_light_that_frees_the_carrier_eV": {"HSE06": 4.31, "DD-r²SCAN": 4.67, "HISS": 4.71, "r²SCAN": 3.69}, "doubts_on_the_cross_section": "With the coupling at N_i(0) instead, HSE06 gives 1.6e-19 cm².", "direct_multiphonon_cross_section_at_300_K_cm²": {"HSE06": 1.2e-20, "DD-r²SCAN": 5e-22, "HISS": 5.7e-21, "r²SCAN": 2e-19}, "its_range_among_the_hybrids_in_decades": 1.4, "in_HSE06": {"coupling_eV_per_u½Å": 0.0014, "coupling_taken_at": "N_i(-1)", "Sommerfeld_factor_at_300_K": 1.0, "coefficient_at_300_K_cm³_per_s": 8.2e-14, "cross_section_cm²": {"150 K": 3e-21, "450 K": 4.9e-20}, "its_activation_energy_near_300_K_eV": 0.08}}, "hole_capture": {"reaction": "N_i(-1) + h⁺ → N_i(0)", "centre": "attractive", "energy_released_eV": {"HSE06": 2.49, "DD-r²SCAN": 2.9, "HISS": 3.08, "r²SCAN": 1.78}, "barrier_rests_on_an_extended_curve_in": "DD-r²SCAN and r²SCAN", "barrier_on_the_curves_eV": {"r²SCAN": 0.06}, "Marcus's_barrier_eV": {"HSE06": 0.15, "DD-r²SCAN": 0.28, "HISS": 0.31, "r²SCAN": 0.03}, "emitted_light_eV": {"HSE06": 0.98, "DD-r²SCAN": 1.34, "HISS": 1.42, "r²SCAN": 0.46}, "its_width_at_0_K_eV": {"HSE06": 0.57, "DD-r²SCAN": 0.59, "HISS": 0.62}, "absorbed_light_that_frees_the_carrier_eV": {"HSE06": 4.02, "DD-r²SCAN": 4.47, "HISS": 4.74, "r²SCAN": 3.17}, "doubts_on_the_cross_section": "With the coupling at N_i(-1) instead, HSE06 gives 2.3e-18 cm². An attractive centre often captures much faster through its hydrogen-like states. A value over 1.3e-14 cm² passes what s-wave scattering allows at 300 K, so it only shows that the capture is very fast.", "direct_multiphonon_cross_section_at_300_K_cm²": {"HSE06": 2.7e-16, "DD-r²SCAN": 6e-18, "HISS": 5.4e-18, "r²SCAN": 1.4e-14}, "its_range_among_the_hybrids_in_decades": 1.7, "in_HSE06": {"coupling_eV_per_u½Å": 0.01, "coupling_taken_at": "N_i(0)", "Sommerfeld_factor_at_300_K": 13.0, "coefficient_at_300_K_cm³_per_s": 1.7e-09, "cross_section_cm²": {"150 K": 2.2e-16, "450 K": 4.3e-16}, "its_activation_energy_near_300_K_eV": 0.02}}, "agreement_between_methods": {"the_level_lies": {"in the gap's lower half": "HSE06, DD-r²SCAN and r²SCAN", "in the gap's upper half": "HISS"}, "the_lower_barrier_on_the_curves_is": {"the hole's": "HSE06, DD-r²SCAN and r²SCAN", "neither, within 0.05 eV or both too high": "HISS"}, "the_electron's_capture_is": {"inverted": "HSE06, DD-r²SCAN, HISS and r²SCAN"}, "the_hole's_capture_is": {"inverted": "HSE06, DD-r²SCAN, HISS and r²SCAN"}, "range_of_λ_among_the_hybrids_as_percent_of_its_mean": 9}, "atoms_in_HSE06": {"orbital_that_takes_the_carrier": "By Löwdin's projections at x = 0.5 and one k-point, which can make like atoms differ, it has 46% on N1 (mostly p), 24% on O1 (mostly p) and 8% on Zr3 (mostly d), and 1% on the half of the atoms that is furthest from the defect.", "bonds_and_near_distances_that_change_most_Å_from_0_to_-1": ["O1–Zr3 2.755 → 2.255", "Zr3–N1 2.386 → 2.150", "O1–Zr4 3.187 → 2.993", "Zr5–O1 2.951 → 3.141", "Zr3–O8 2.091 → 2.268", "O1–N1 1.344 → 1.461"], "columns": "atom | place at x = 0, in Å from the defect's middle | move to x = 1, in Å | moments at x = 0 and 1, in μB | Bader charges likewise", "nearest_atoms": ["N1 | 0.00 0.00 0.00 | 0.00 0.08 0.13 | 0.49 0.00 | -0.57 -0.91", "O1 | 0.61 -0.83 -0.86 | 0.15 -0.13 0.30 | 0.32 0.00 | -0.77 -0.92", "Zr1 | 1.55 1.19 -0.96 | -0.06 -0.06 0.04 | 0.01 0.00 | 2.68 2.66", "Zr2 | -1.47 -1.55 -0.45 | 0.09 0.07 0.00 | 0.01 0.00 | 2.68 2.67", "Zr3 | 1.08 -1.07 1.84 | -0.05 0.07 -0.17 | 0.05 0.00 | 2.71 2.66", "O2 | -0.17 0.38 2.55 | -0.05 -0.02 0.09 | 0.01 0.00 | -1.32 -1.32", "O3 | -0.19 2.30 -1.27 | 0.01 0.08 -0.04 | 0.03 0.00 | -1.33 -1.33", "O4 | -0.63 -2.17 1.41 | 0.00 -0.03 0.00 | 0.01 0.00 | -1.34 -1.33", "O5 | 2.56 0.04 0.76 | 0.10 0.02 0.00 | 0.00 0.00 | -1.39 -1.39", "O6 | -2.61 0.05 0.80 | -0.01 0.01 0.00 | 0.00 0.00 | -1.38 -1.38", "O7 | 0.80 0.59 -2.92 | -0.08 -0.10 0.11 | 0.01 0.00 | -1.33 -1.34", "Zr4 | 3.70 -1.50 -0.46 | 0.00 0.00 0.01 | 0.00 0.00 | 2.73 2.73", "Zr5 | 1.90 -1.04 -3.51 | 0.00 -0.01 0.02 | 0.00 0.00 | 2.73 2.73", "O8 | 1.73 -2.55 3.17 | 0.00 -0.01 0.00 | 0.01 0.00 | -1.38 -1.40"]}, "curves_in_HSE06": {"columns": "x | Q in u½Å | the cell's energy in eV above its own minimum, of N_i(0) | of N_i(-1). Brackets mark a point that the curve leaves out, as one charge's electrons are changing their state there or before it, and a dash one that wasn't obtained.", "points": ["-1.49 | -4.74 | 2.606 | (5.817)", "-1.10 | -3.49 | 1.403 | 4.372", "-0.72 | -2.29 | 0.601 | 3.142", "-0.34 | -1.10 | 0.138 | 2.085", "0.00 | 0.00 | 0.000 | 1.265", "0.25 | 0.80 | 0.073 | 0.769", "0.50 | 1.59 | 0.296 | 0.373", "0.75 | 2.39 | 0.679 | 0.102", "1.00 | 3.18 | 1.237 | 0.000", "1.30 | 4.14 | 2.157 | 0.186", "1.53 | 4.86 | (2.986) | 0.638", "1.75 | 5.57 | – | 1.442", "1.96 | 6.25 | – | 2.647"]}, "host_crystal": {"primitive_cell_Å": ["5.1534 0.0000 -0.0098", "0.0000 5.2249 0.0000", "-0.8617 0.0000 5.2606"], "supercell_matrix": [[-1, -2, -1], [1, -2, 1], [-2, 1, 1]], "nearest_image_Å": 12.5, "means_over_directions_in_r²SCAN": {"optical_permittivity": 4.86, "static_permittivity": 20.1, "mean_longitudinal_optical_phonon_meV": 87}, "masses_of_one_band_and_valley_in_HSE06": {"electron": {"density_of_states": 3.1, "harmonic_mean": 1.4}, "hole": {"density_of_states": 3.3, "harmonic_mean": 2.6}}}, "notes_on_the_results": {"notes_with_values_in_HSE06_unless_they_name_another_method": ["This N_i(0) lies 0.02 eV above the lowest that was found at that charge. The level between the two charges' lowest states is at 2.51 eV from the valence band's edge.", "N_i(0) is never the lowest charge (a negative U), by at least 0.04 eV: +1 and -1 are equal at 2.55 eV from the valence band's edge."]}, "run_times": ["HSE06 relaxation and search for lower electronic states in our DFT code, 3 runs (145 atoms): 24 to 30 s each on one H100.", "HSE06 in our DFT code: both charges' relaxations, the points of both curves, and the searches for lower electronic states (145 atoms): 166 s on one H100.", "HSE06 relaxation of the perfect supercell, and band edges in the primitive cell, in our DFT code (144 atoms): 16 s on one H200.", "HSE06 electron–phonon couplings with the band edges in our DFT code (145 atoms): 121 s on one H100.", "DD-r²SCAN in our DFT code: both charges' relaxations, the points of both curves, and the searches for lower electronic states (145 atoms): 223 s on one H100.", "DD-r²SCAN relaxation of the perfect supercell, and band edges in the primitive cell, in our DFT code (144 atoms): 24 s on one H200.", "HISS in our DFT code: both charges' relaxations, the points of both curves, and the searches for lower electronic states (145 atoms): 232 s on one H100.", "HISS relaxation of the perfect supercell, and band edges in the primitive cell, in our DFT code (144 atoms): 33 s on one H200.", "r²SCAN in our DFT code: both charges' relaxations, the points of both curves, and the searches for lower electronic states (145 atoms): 812 s on 32 vCPUs (AMD EPYC 9755).", "r²SCAN relaxation of the perfect supercell, and band edges in the primitive cell, in our DFT code (144 atoms): 12 s on 32 vCPUs (AMD EPYC)."]}